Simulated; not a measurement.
{"formula": "RbTl2Al3F12", "space_group": "R-3m", "property": "Bader charges", "method": {"name": "r²SCAN, with Bader's analysis of the density", "program": "our DFT code", "known_error": "In our tests on over 100 crystals, our DFT code's and VASP's mean charges of an element differed by 0.01 e in the median, and by about 0.3 e at most, in perchlorates, where our DFT code's match a calculation with all the electrons."}, "notes": ["A Bader charge is not an oxidation state: in a salt it's usually smaller, and in an alloy it also counts how the atoms share the space.", "Our own script averages the atoms' charges, and gives any maximum of the density on a bond between two like atoms of a non-metal or metalloid to those atoms.", "The values leave out spin–orbit coupling.", "The remaining notes are on the crystal's structure and ground state.", "Without spin–orbit coupling, the gap in r²SCAN of a halide of Tl or Pb is typically about 10% too narrow.", "With spin–orbit coupling a gap in r²SCAN is usually too narrow, so it needn't be nearer the real one than the gap without."], "values": {"mean_charges_e": {"Rb": 0.91, "Tl": 0.91, "Al": 2.64, "F": -0.89}, "mean_basin_volumes_Å3": {"Rb": 22.2, "Tl": 32.0, "Al": 3.0, "F": 14.0}}, "structure": {"cell": {"a": 7.055, "c": 18.29}, "sites": [["Rb", "3a", 0, 0, 0], ["Tl", "6c", 0, 0, 0.3676], ["Al", "9d", 0.5, 0, 0.5], ["F", "18h", 0.1232, 0.8768, 0.1524], ["F", "18h", 0.1402, 0.8598, 0.7388]], "relaxed_in": "r²SCAN", "starting_structure": "a calculated one from the Alexandria database"}, "ground_state": {"method": "r²SCAN", "program": "our DFT code", "energy_above_hull_meV_per_atom": 14, "magnetic_order": "none"}, "run_times": {"this_property": ["Our DFT code, r²SCAN single point with Bader charges (18 atoms, 162 k-points): 21 s on 4 vCPUs (Intel Xeon)."]}}